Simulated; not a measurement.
{"formula": "AgInTeSe", "space_group": "I2_12_12_1", "property": "band gap under pressure", "method": {"name": "r²SCAN+rVV10, from cells of slightly less and more volume with the shape and atoms relaxed, at 0 K", "program": "dft", "known_error": "In our tests of r²SCAN on nine mostly stiff crystals without moments, the gap's dE/d ln V was on average 1.0 eV from the measured one and its dE/dP 7 meV per GPa, though a soft crystal's error per GPa can be many times that."}, "notes": ["The remaining notes are on the crystal's structure and ground state.", "The ground state's two gaps alone don't show whether spin–orbit coupling has inverted the bands.", "r²SCAN+rVV10 puts Cu's and Ag's filled d levels too high, so such a compound's gap is typically 0.6 to 1.1 eV too narrow, and can close.", "With spin–orbit coupling a gap in r²SCAN+rVV10 is usually too narrow, unless the bands are inverted, so it needn't be nearer the real one than the gap without."], "caution": "Some of these results are doubtful; see the notes after them.", "values": {"gap_slope_with_pressure_meV_per_GPa": 32.9, "gap_slope_with_log_volume_eV": -1.58, "least_direct_gap_slope_with_log_volume_eV": -1.58, "hydrostatic_bulk_modulus_GPa": 48.1}, "structure": {"cell": {"a": 6.242, "b": 6.369, "c": 12.24}, "sites": [["Ag", "4c", 0, 0.25, 0.11], ["In", "4c", 0, 0.25, 0.6202], ["Te", "4a", 0.7618, 0, 0.25], ["Se", "4b", 0.25, 0.9873, 0]], "relaxed_in": "r²SCAN+rVV10", "starting_structure": "a calculated one from the Materials Project"}, "ground_state": {"method": "r²SCAN+rVV10", "program": "dft", "energy_above_hull_meV_per_atom": 11, "band_gap_eV": 0.45, "band_gap_with_spin_orbit_eV": 0.33, "magnetic_order": "none"}, "notes_on_the_results": {"notes": ["With 2% less and more volume (steps of 0.02 in ln V), and the shape and atoms relaxed, the pressure changes by +1.01 and −0.92 GPa, which is a bulk modulus of 48.1 GPa. Each 1% of volume changes a by 0.38%, b by 0.25% and c by 0.36%.", "The r²SCAN+rVV10 gap changes by +33 meV when squeezed and by −30 meV when stretched, so dE/d ln V is −1.58 eV and dE/dP is 32.9 meV per GPa.", "The gap stays direct, so the least direct gap has nearly the same slope.", "Spin–orbit coupling may invert the bands, and these values, which leave it out, could then be far off."]}, "run_times": {"this_property": ["r²SCAN+rVV10 relaxation in a fixed cell, 8 runs (8 atoms, 147 k-points): from 20 s (1 step) to 72 s (6 steps) on 16 vCPUs (AMD EPYC), summing to 5.5 min.", "r²SCAN+rVV10 single point with band energies, 3 runs (8 atoms, 96 k-points, bands at 46 k-points): 31 to 33 s each on 4 vCPUs (AMD EPYC), summing to 97 s.", "Together these used 94 vCPU-minutes."]}}